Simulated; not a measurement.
{"formula": "Y3Ag3TiSe8", "space_group": "R-3m", "property": "electric field gradients and quadrupole couplings", "method": {"name": "r²SCAN+rVV10", "program": "dft", "known_error": "In our tests on 74 crystals, 83 quadrupole couplings of various elements lay typically 10% from the measured ones, and within 25% four times in five, though small ones can be far off."}, "notes": ["The gradients are for atoms at rest. Vzz is the tensor's principal value of largest size. A coupling is the size of eQVzz/h, for the isotope's tabulated quadrupole moment Q (Stone, IAEA, INDC(NDS)-0833, 2021). A site's number counts its element's sites in the structure's order.", "The remaining notes are on the crystal's structure and ground state.", "r²SCAN+rVV10 puts Cu's and Ag's filled d levels too high, so such a compound's gap is typically 0.6 to 1.1 eV too narrow, and can close."], "structure": {"cell": {"a": 8.063, "c": 19.621}, "sites": [["Ag", "9d", 0.5, 0, 0.5], ["Y", "9e", 0.5, 0, 0], ["Ti", "3a", 0, 0, 0], ["Se", "6c", 0, 0, 0.2502], ["Se", "18h", 0.1537, 0.8463, 0.0767]], "relaxed_in": "r²SCAN+rVV10", "starting_structure": "a calculated one from the Alexandria database"}, "values": {"sites": {"Ag": {"Vzz_1e21_V_per_m2": -1.71, "asymmetry": 0.64}, "Y": {"Vzz_1e21_V_per_m2": 1.95, "asymmetry": 0.47}, "Ti": {"Vzz_1e21_V_per_m2": -0.46, "asymmetry": 0.0, "Vzz_axis": "along c", "isotope": "49Ti", "quadrupole_coupling_size_MHz": 2.77, "highest_NQR_line_MHz": 0.594}, "Se1": {"Vzz_1e21_V_per_m2": 1.28, "asymmetry": 0.0}, "Se2": {"Vzz_1e21_V_per_m2": 3.09, "asymmetry": 0.4}}}, "ground_state": {"method": "r²SCAN+rVV10", "program": "dft", "energy_above_hull_meV_per_atom": 77, "magnetic_order": "none"}, "run_times": {"this_property": ["r²SCAN+rVV10 single point with electric field gradients (15 atoms, 5×5×5 k-mesh): 37 s on 4 vCPUs (AMD EPYC)."]}}